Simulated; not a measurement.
{"formula": "MgAg8Ga2", "space_group": "C2/m", "property": "Bader charges", "method": {"name": "r²SCAN, with Bader's analysis of the density", "program": "our DFT code", "known_error": "In our tests on over 100 crystals, our DFT code's and VASP's mean charges of an element differed by 0.01 e in the median, and by about 0.3 e at most, in perchlorates, where our DFT code's match a calculation with all the electrons."}, "notes": ["Sites are numbered by element in the order of the structure's list, and are given only where an element's atoms differ by 0.05 e or more.", "A Bader charge is not an oxidation state: in a salt it's usually smaller, and in an alloy it also counts how the atoms share the space.", "Our own script averages the atoms' charges, and gives any maximum of the density on a bond between two like atoms of a non-metal or metalloid to those atoms.", "Electrons between the atoms, as in an electride, count as an atom's unless the density has a maximum there."], "structure": {"cell": {"a": 14.625, "b": 4.144, "c": 6.45, "beta": 106.17}, "sites": [["Mg", "2a", 0, 0, 0], ["Ag", "4i", 0.0945, 0, 0.4607], ["Ag", "4i", 0.1821, 0, 0.9211], ["Ag", "4i", 0.3603, 0, 0.8011], ["Ag", "4i", 0.4523, 0, 0.2687], ["Ga", "4i", 0.2753, 0, 0.3554]], "relaxed_in": "r²SCAN", "starting_structure": "a calculated one from the Alexandria database"}, "values": {"mean_charges_e": {"Mg": 1.57, "Ag": -0.25, "Ga": 0.23}, "charges_of_unlike_sites_e": {"Ag1": -0.19, "Ag2": -0.22, "Ag3": -0.32, "Ag4": -0.29}, "mean_basin_volumes_Å3": {"Mg": 6.2, "Ag": 18.8, "Ga": 15.5}}, "ground_state": {"method": "r²SCAN", "program": "our DFT code", "energy_above_hull_meV_per_atom": 12, "magnetic_order": "none"}, "run_times": {"this_property": ["Our DFT code, r²SCAN single point with Bader charges (11 atoms, 512 k-points): 32 s on 16 vCPUs (Intel Xeon)."]}}